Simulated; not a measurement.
{"formula": "V2Ni5Ir", "space_group": "Pbam", "property": "magnetic ground state among collinear orders", "method": {"name": "r²SCAN", "program": "dft", "known_error": "On metals of V to Ni other than oxides and halides in our tests, it told rightly whether a magnet has a net moment or is an antiferromagnet in 82 of 96, made strong magnets' net moments 14% too large on average, and gave moments to 13 of 22 that have no magnetic order. Its competing phases and elements may have used any of our builds. Put on one zero, their energies agreed within 0.13 meV per atom in nine of ten, but about one magnetic run in fifty ended in another state."}, "notes": ["The moments are spins alone, and a site's is that within a sphere whose radius is about 0.4 of its atom's shortest bond.", "The values with spin–orbit coupling rest on a further run, with no atom moved and the spins started along c. All the others leave it out.", "Plain r²SCAN's moments in the antiferromagnetic metals that we tested were about right where the measured ones are large, but 1 to 2 μB too high where those are about 2 μB or less. Plain r²SCAN also gives moments, small or large, to many metals that have no magnetic order."], "caution": "Some of these results are doubtful; see the notes after them.", "structure": {"cell": {"a": 5.099, "b": 10.178, "c": 3.539}, "sites": [["V", "4g", 0.248, 0.3726, 0], ["Ni", "2b", 0, 0, 0.5], ["Ni", "4g", 0.236, 0.1294, 0], ["Ni", "4h", 0.0134, 0.7512, 0.5], ["Ir", "2d", 0, 0.5, 0.5]], "relaxed_in": "r²SCAN", "starting_structure": "a calculated one from the Alexandria database"}, "values": {"magnetic_order": "antiferromagnetic", "kind_of_order_is_decided_in_this_method": false, "net_moment_μB_per_formula_unit": 0.0, "site_moments_μB": {"V": [0.75, -0.75]}, "with_spin_orbit": {"sizes_of_spin_moments_μB": {"V": 0.75}}, "without_it_on_the_same_k_points": {"sizes_of_spin_moments_μB": {"V": 0.75}}, "list_of_orders": [{"order": "the ground state's order (spins opposed in all of the V–V pairs at 3.54 Å, all at 3.57 Å and all at 3.65 Å)", "energy_meV_per_magnetic_atom": 0.0}, {"order": "parallel spins", "energy_meV_per_magnetic_atom": 0}, {"order": "spins opposed in all of the V–V pairs at 3.54 Å, half at 3.57 Å and none at 3.65 Å", "energy_meV_per_magnetic_atom": 15.8}, {"order": "spins opposed in all of the V–V pairs at 3.54 Å, none at 3.57 Å and all at 3.65 Å", "energy_meV_per_magnetic_atom": 16.2}]}, "ground_state": {"method": "r²SCAN", "program": "dft", "energy_above_hull_meV_per_atom": 30}, "notes_on_the_results": {"notes": ["By their coarse meshes of k-points, the list's energies can be several meV off.", "The magnetic order is undecided, since the lowest states are too close to rank with confidence. One of them has a net moment of 1.2 μB per formula unit, and the values are for another. Spins are opposed in all of the V–V pairs at 3.54 Å and in all at 3.57 Å.", "This is the lowest state found from 15 collinear starts. The list's distances and energies, per V, are from rougher runs with fewer k-points, on the structure relaxed from parallel spins. With the full k-points, and relaxed only where that promised a gain, this state lies 0.4 meV per V below parallel spins. Relaxing this order promised next to no gain, so its structure is the one to which the parallel start relaxed. The list leaves out further states, from +16.3 up."]}}